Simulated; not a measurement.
{"formula": "CaAlO(BO3)", "space_group": "Ccc2", "property": "point defect", "of": {"defect": "O vacancy", "site": ["O", "8d", 0.1511, 0.3671, 0.7316]}, "method": {"name": "DD-RSH-CAM supercell at one k-point, with the atoms held where r²SCAN left them after a search in PBEsol, and corrected for its size", "program": "VASP 6.6.1, with our DFT code for the band gap and the permittivities, and pydefect 0.10.1 for the correction", "known_error": "Seven anion vacancies' levels were 0.2 eV from measured ones on average."}, "notes": ["Only the nearest neighbours are listed, so longer bonds may be left out.", "In our tests on nine oxides of Zn, Cd or main-group metals, DD-RSH-CAM's gap was always wider than the measured one, by 0.7 eV on average. So this gap may be too wide, and levels may lie nearer one edge or both than is given.", "The remaining notes are on the crystal's structure and ground state.", "The gap in r²SCAN is typically 20 to 30% too narrow, by our tests."], "caution": "Some of these results are doubtful; see the notes after them.", "structure": {"cell": {"a": 8.259, "b": 15.232, "c": 5.751}, "sites": [["Ca", "8d", 0.1426, 0.093, 0], ["Al", "8d", 0.0136, 0.294, 0.2713], ["B", "8d", 0.2368, 0.39, 0.5342], ["O", "8d", 0.0316, 0.2332, 0.018], ["O", "8d", 0.131, 0.0579, 0.5632], ["O", "8d", 0.1511, 0.3671, 0.7316], ["O", "8d", 0.1881, 0.3611, 0.3169]], "relaxed_in": "r²SCAN", "starting_structure": "a measured one from the Crystallography Open Database"}, "values": {"host_band_gap_eV": 9.24, "stable_charges": [2, 0], "further_charges_may_be_stable": true, "transition_levels": [{"charges": "+2/0", "above_valence_band_eV": 5.56, "below_conduction_band_eV": 3.68}]}, "ground_state": {"method": "r²SCAN", "program": "our DFT code", "energy_above_hull_meV_per_atom": 10, "magnetic_order": "none"}, "notes_on_the_results": {"notes": ["From another starting structure this defect rearranged the whole cell, so a lower form exists, its energies are upper limits, and its levels may be wrong.", "Charges from +2 to 0 were calculated, in a supercell of 84 atoms whose images lie 10.1 Å apart. There, at one mean-value k-point, away from Γ, VASP relaxed eight defect structures with PBEsol, and then, with r²SCAN, the best at each charge that the defect held. A relaxation stops, often at its first step in the second functional, once it is predicted to gain under 4 meV more in the first or 8 meV in the second, and that gain is counted. One that runs out of steps may have up to 50 meV left. The size correction (after Kumagai and Oba) uses a static permittivity of 5.4 to 8.5 by axis. Of two sites it is on the one that is lowest at a charge of +2, by 1.38 eV in PBEsol. Its other charges were started only there, and on another site its levels may differ. Of the four sites that O has, only three were calculated.", "VASP then ran DD-RSH-CAM on three of the defect's structures and on the perfect cell, with the atoms held. Those are the states that were stable in r²SCAN or might become so, and the hybrid hasn't tested any other charge. The valence-band top is the perfect cell's highest level, moved by r²SCAN's step from its k-point to the true top, and the gap of 9.2 eV is DD-RSH-CAM's by our DFT code. DD-RSH-CAM's share of exact exchange falls from 100% at short range to 39% at long range, which is the inverse of the crystal's electronic permittivity, and is half way between at 0.3 Å.", "As the Fermi level rises through the gap, the defect's charge goes from +2 to 0. (+2/0) lies 5.56 eV above the valence-band top and 3.68 eV below the conduction-band bottom. It takes more than one electron at once (negative U), and there the charge +1 lies 0.22 eV higher. No negative state was found to be stable in the gap.", "Counting from the valence-band top, the study from r²SCAN's energies, in HSE06's gap of 6.6 eV, has (+2/0) at 3.56 eV. That puts (+2/0) 3.02 eV below HSE06's conduction-band bottom.", "At a charge of +2, one Al atom nearby moves 1.1 Å away from the site, and then has 4 O at 1.71 to 1.87 Å. At a charge of 0, its nearest B (at first 1.38 Å away) moves about 0.2 Å inwards.", "At a charge of +2, DD-RSH-CAM leaves a force of 0.8 eV/Å, net of any in the perfect cell, on an atom, so that state might gain up to some tenths of an eV by relaxing.", "It didn't settle on every site, so a lower one may have been missed. No run was made at a negative charge, since the search stops where PBEsol shows no level of the defect's own for more electrons, so such a state isn't ruled out."]}, "run_times": {"this_property": ["Our DFT code, r²SCAN DFPT permittivity and Born charges with their ground state (28 atoms, 24 k-points, further k-points of its own for the field's response): 17 s on 16 vCPUs (AMD EPYC).", "Our DFT code, RPA@r²SCAN dielectric matrix at one q-point with its ground state (28 atoms, 2 k-points, 1,509 empty bands, 150 eV screening cutoff): 45 s on 16 vCPUs (AMD EPYC).", "Our DFT code, DD-RSH-CAM single point (28 atoms, 24 k-points): 96 s on 16 vCPUs (AMD EPYC).", "Our DFT code, r²SCAN single point (28 atoms, 24 k-points): 9 s on 4 vCPUs (AMD EPYC).", "Our DFT code, HSE06 single point (28 atoms, 24 k-points): 47 s on 16 vCPUs (AMD EPYC).", "Our DFT code, r²SCAN single point with band energies (28 atoms, 48 k-points, bands at 4 k-points): 24 s on 4 vCPUs (AMD EPYC).", "Our DFT code, r²SCAN DFPT Γ-point phonons, permittivity and Born charges with their ground state (28 atoms, 24 k-points, further k-points of its own for the field's response): 74 s on 16 vCPUs (AMD EPYC).", "pydefect, finite-size charge corrections, 10 runs: 2 to 3 s each on 4 vCPUs (AMD EPYC), summing to 24 s.", "Its runs, timed or not, include those on the perfect crystal, and the semilocal search for the defect's structures."]}}